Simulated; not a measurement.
{"subject": "Diffusion of one Cu adatom on Al(111) with Ge in a quarter of its top layer", "series": ["Adatoms on Al(111) with Ge in a quarter of its top layer, in which the adatom changes", "Cu adatoms on Al(111), with a solute in a quarter of its top layer, in which the solute changes"], "substrate": "The cell has Al₆₀Ge₄ and one adatom, in 11.28 × 11.28 Å at 60°, and is 22.4 Å high. It was cut from the fcc crystal (a = 3.990 Å in r²SCAN+rVV10), with close-packed rows along x, and its lowest 32 atoms are held. The added element's arrangement is a chosen model, p(2×2), and wasn't compared with others, such as mixed, clustered or misfitted ones. The clean slab was relaxed in each semilocal method, also from one random shake, which found nothing lower by over 0.02 eV. No other reconstruction was tried, whatever the real face does.", "method": {"r²SCAN+rVV10": "Plane-wave PAW in the DFT code, with a cutoff of 450 eV (the middle of a smooth one), 3 × 3 k-points centred on Γ, Gaussian smearing of 0.15 eV extrapolated to zero, and a dipole correction. Sites and saddles were run without spin, unless a test of each found a lower magnetic state. Each site and saddle is converged to 0.03 eV/Å on DFT's own forces, and each saddle's DFT curvature along its path is negative or nearly zero, unless a doubt says otherwise. Forces had an SCF tolerance of 1e-6 eV an atom, which is looser than the default. Each energy had the default, and the program's search for lower electronic states.", "PBEsol": "Converged in the same way at its own lattice constant (+0.6%), with a cutoff of 420 eV. Its points began at r²SCAN+rVV10's, and it had no search of its own for other sites or paths.", "RPBE": "Converged in the same way at its own lattice constant (+1.9%), with a cutoff of 420 eV. Its points began at r²SCAN+rVV10's, and it had no search of its own for other sites or paths.", "search": "The learned potential PET-MAD-S v1.6.0, corrected to this case's 43 r²SCAN+rVV10 points, proposed the structures. From 9 unlike places it found 4 sites and traced 2 paths between sites, and 6 exchanges with one surface atom, of which DFT followed the lowest if it came within about 0.6 eV of the hops. Every energy here is DFT's, but which sites a saddle joins, and the stability of each point in other directions, rest on that corrected potential.", "left_out": "The energies have no zero-point or thermal part, and no spin–orbit coupling. The cell is neutral, and the surface has no defects but those named."}, "known_errors": ["No measurement on a strained, capped, alloyed or partly covered metal was compared. Against 87 measured barriers on flat faces, mostly of metals, r²SCAN+rVV10's median error is 26% (0.08 eV), more often too high than too low, which misses our mark of 20%. Between cases that share an adatom or a substrate and differ by over 0.1 eV, it has the right order in 169 of 186 pairs, with a mean error of 47% of the mean difference. The measurements have errors too, and those of different laboratories sometimes differ severalfold. On the 67 that all three have, the median errors are 25% in r²SCAN+rVV10, 26% in PBEsol and 19% in RPBE.", "Against 26 measured adsorption energies of metal atoms, nearly all on metals, r²SCAN+rVV10's median error is 26% (0.53 eV; always guessing the measured median gives 15%), and it binds too strongly in 21. That misses our mark of 10%.", "A harder search from other starts, begun on another potential, was made for 24 random cases of this sort. It changed none of 31 barriers by over 0.03 eV, and 2 more had a value in only one of the searches. Rearranged structures are only met by chance, and it met one over 0.1 eV below the usual search's lowest in 1 of those cases. In one its lowest site was 1.6 eV (20%) higher.", "In 15 random cases on flat metals, two more layers with a finer k-mesh and more vacuum changed barriers by a mean of 0.01 eV (2% of their mean size) and at most 0.03 eV, and adsorption energies by a mean of 0.04 eV (1% or less of their mean size) and at most 0.14 eV. In 1 case the larger cell gave no barrier. In one more the two cells' lowest sites were unlike structures, 2.8 eV apart.", "In 11 random cases on flat metals, a wider cell changed barriers by a mean of 0.01 eV (3% of their mean size) and at most 0.07 eV, and adsorption energies by a mean of 0.04 eV (1% of their mean size) and at most 0.11 eV. In one more the two cells' lowest sites were unlike structures, 1.1 eV apart."], "meanings": "An adsorption energy is from the clean slab and the free atom, and is negative where the atom binds. A barrier for hopping is the highest saddle on the lowest route that was found from the adatom's lowest site to a copy of it, less that site's energy. A structure counts as rearranged, and not as a site, if an atom of the slab has left its place, or if the adatom lies over 2 Å below where it would touch the slab from above (by covalent radii). In an exchange the adatom takes a surface atom's place, and that atom becomes the adatom. Its barrier also counts from the lowest site.", "doubts": ["Some of these results are doubtful; see the notes after them."], "energies_eV": {"barrier for exchange with a surface atom": {"r²SCAN+rVV10": 0.113, "PBEsol": 0.095, "RPBE": 0.131}, "adsorption energy": {"r²SCAN+rVV10": -3.087, "PBEsol": -3.161, "RPBE": -2.46}, "energy after an exchange, from the adatom's lowest site": {"r²SCAN+rVV10": -1.178}, "adsorption energy in the rearranged structure": {"r²SCAN+rVV10": -4.265}}, "not_found": ["The barrier for hopping in the easiest direction isn't given in r²SCAN+rVV10, PBEsol and RPBE, as r²SCAN+rVV10's lowest route shares its saddle with a downhill exchange, so the atom may be trapped on the way. That route's top lies 0.11, 0.10 and 0.12 eV above the site."], "agreement_between_methods": ["The adsorption energy spans 0.701 eV among these 3 methods, or 24% of their mean size.", "They agree on the sign of each energy that more than one of them gives."], "rates_per_second": {"about": "At 25, 100, 250 and 400 °C, for crossing one copy of that saddle from the site that its barrier counts from, by transition-state theory with no tunnelling or recrossing. Every method takes r²SCAN+rVV10's prefactors, which treat the adatom alone, on a held slab, as a quantum harmonic oscillator. The prefactors haven't been checked against measurements, and an error of 0.1 eV in a barrier changes a rate 49-fold at 25 °C and 5.6-fold at 400 °C.", "exchange with a surface atom": {"prefactor": "2.7e12, 2.7e12, 2.7e12, 2.7e12 (from vibrations of 3.3, 3.3 and 5.0 THz at the site, and 4.2 and 4.8 THz across the saddle)", "note": "The barrier is under 3 kT from 100 °C in PBEsol, and from 250 °C in r²SCAN+rVV10 and RPBE. The motion is then no longer by separate hops, and the rate is only a scale.", "r²SCAN+rVV10": "3.4e10, 8.1e10, 2.2e11, 3.9e11", "PBEsol": "6.8e10, 1.4e11, 3.3e11, 5.3e11", "RPBE": "1.7e10, 4.6e10, 1.5e11, 2.8e11", "fastest_over_slowest": "4.1, 3.1, 2.2, 1.9"}}, "routes_in_r²SCAN+rVV10": {"barrier for exchange with a surface atom": "On the corrected potential the Ge atom that is pushed out ends 4.4 Å from where the adatom was."}, "sites_and_saddles_in_r²SCAN+rVV10": {"lowest site": {"place": "an hcp hollow (above an atom of the second layer)", "nearest_neighbours_A": "3 Al at 2.39", "height_over_the_clean_slab's_outermost_atom_A": 1.67, "most_displaced_atom_of_the_slab": "Al, by 0.10 Å", "adatom's_Hirshfeld_moment_muB": 0.0, "change_in_the_work_function_eV": -0.1, "atoms_around_the_adatom_A": "Cu 0.00 0.00 0.00; Al 1.49 0.86 -1.66; Al 0.00 -1.72 -1.66; Al -1.49 0.85 -1.66; Ge 2.84 -1.64 -1.69; Ge 0.00 3.28 -1.69; Ge -2.85 -1.65 -1.69; Al 0.00 0.00 -3.96"}, "saddle of the hop, whose barrier isn't given": {"energy_over_the_lowest_site_eV": 0.113, "place": "0.4 Å from an fcc hollow (above no atom of the second layer)", "nearest_neighbours_A": "2 Al at 2.34, 1 Ge at 2.46", "height_over_the_clean_slab's_outermost_atom_A": 1.57, "most_displaced_atom_of_the_slab": "Al, by 0.22 Å", "adatom's_Hirshfeld_moment_muB": 0.0, "change_in_the_work_function_eV": -0.08, "adatom's_rough_share_of_the_motion_along_the_path": 0.54, "atoms_around_the_adatom_A": "Cu 0.00 0.00 0.00; Al 1.62 -0.48 -1.62; Al -1.62 -0.48 -1.62; Ge 0.00 2.01 -1.43; Al 0.00 -2.77 -1.50; Al 2.85 2.04 -1.59; Al -2.85 2.04 -1.59; Al 0.00 -1.24 -3.87"}, "end of the exchange": {"energy_over_the_lowest_site_eV": -1.178, "nearest_neighbours_A": "1 Ge at 2.46, 1 Al at 2.47, 2 Al at 2.55, 1 Al at 2.65, 1 Al at 2.67, 1 Al at 2.68, 1 Al at 2.75, 1 Al at 2.80", "height_over_the_clean_slab's_outermost_atom_A": -0.41, "most_displaced_atom_of_the_slab": "Ge, by 1.98 Å, with its neighbours 1 Cu at 2.46, 1 Al at 2.50, 1 Al at 2.66, 1 Al at 2.69 Å", "place": "in the place of the atom that it pushed out", "adatom's_Hirshfeld_moment_muB": 0.0, "change_in_the_work_function_eV": 0.13, "atoms_around_the_adatom_A": "Cu 0.00 0.00 0.00; Ge 0.78 -1.26 1.96; Al 0.13 1.44 -1.99; Al -1.27 2.19 0.32; Al -1.29 -1.02 -1.95; Al 1.51 -1.05 -1.92; Al -2.65 -0.18 0.33; Al 1.49 2.21 0.32; Al -1.07 -2.49 0.45; Al 2.75 -0.31 0.45; Al 1.69 -2.97 0.38; Al -2.73 1.43 -1.97; Al 2.94 1.40 -1.94; Al 0.14 -3.51 -1.91"}, "other site 1": {"energy_over_the_lowest_site_eV": 0.005, "place": "an fcc hollow (above no atom of the second layer)", "nearest_neighbours_A": "3 Al at 2.39", "height_over_the_clean_slab's_outermost_atom_A": 1.65, "most_displaced_atom_of_the_slab": "Al, by 0.10 Å", "adatom's_Hirshfeld_moment_muB": 0.0, "change_in_the_work_function_eV": -0.13, "atoms_around_the_adatom_A": "Cu 0.00 0.00 0.00; Al 1.50 -0.87 -1.64; Al 0.00 1.73 -1.64; Al -1.50 -0.87 -1.64; Ge 2.83 1.63 -1.65; Ge 0.00 -3.27 -1.65; Ge -2.83 1.63 -1.65"}, "other site 2": {"energy_over_the_lowest_site_eV": 0.011, "place": "a bridge", "nearest_neighbours_A": "1 Al at 2.30, 1 Ge at 2.30, 1 Al at 2.56, 1 Al at 2.61", "height_over_the_clean_slab's_outermost_atom_A": 1.4, "most_displaced_atom_of_the_slab": "Ge, by 0.40 Å", "adatom's_Hirshfeld_moment_muB": 0.0, "change_in_the_work_function_eV": -0.03, "atoms_around_the_adatom_A": "Cu 0.00 0.00 0.00; Al 1.78 0.08 -1.46; Ge -1.79 0.07 -1.45; Al 0.05 -2.22 -1.27; Al 0.04 2.29 -1.26; Al 0.04 -0.75 -3.69; Al -2.86 -2.44 -1.42; Al -2.87 2.55 -1.42; Al 2.93 -2.48 -1.44; Al 2.91 2.61 -1.44"}, "other site 3": {"energy_over_the_lowest_site_eV": 0.039, "place": "0.2 Å from a bridge", "nearest_neighbours_A": "2 Al at 2.33, 1 Al at 2.55, 1 Ge at 2.65", "height_over_the_clean_slab's_outermost_atom_A": 1.52, "most_displaced_atom_of_the_slab": "Ge, by 0.42 Å", "adatom's_Hirshfeld_moment_muB": 0.0, "change_in_the_work_function_eV": -0.07, "atoms_around_the_adatom_A": "Cu 0.00 0.00 0.00; Al -0.69 1.56 -1.59; Al 1.00 -1.38 -1.59; Al -1.85 -1.07 -1.39; Ge 2.04 1.18 -1.22; Al 0.89 0.51 -3.75; Ge -0.56 -3.66 -1.54; Ge -3.45 1.34 -1.54"}}, "clean_surface": {"work_function_eV": {"r²SCAN+rVV10": 4.2, "PBEsol": 4.16, "RPBE": 4.0}}, "free_atom": {"moment_muB": {"r²SCAN+rVV10": 1.0, "PBEsol": 1.0, "RPBE": 1.0}}, "notes_on_the_results": {"doubts": ["The search met a structure in which the atom has gone beneath the surface, or displaced or reacted with its atoms, and which is 1.18 eV lower in r²SCAN+rVV10. So any barriers are those of a metastable adatom. In r²SCAN+rVV10 that structure is the exchange's end."]}, "run_times": ["r²SCAN+rVV10 relaxation of a bulk metal in the DFT code (1 atoms): 7 s on 8 vCPUs (AMD EPYC).", "r²SCAN+rVV10 relaxation of a clean slab (64 atoms): 89 s on 16 vCPUs (AMD EPYC).", "search for sites and paths on the learned potential PET-MAD-S v1.6.0 (65 atoms): 515 s on 8 vCPUs (AMD EPYC).", "r²SCAN+rVV10 single points that steer the search in the DFT code, 6 runs (65 atoms): 27 to 102 s each on 16 vCPUs (AMD EPYC 9755, Intel Xeon).", "search for sites and paths on the learned potential PET-MAD-S v1.6.0, corrected to the DFT points so far, 7 runs (65 atoms): 354 to 1,149 s each on 8 vCPUs (AMD EPYC).", "r²SCAN+rVV10 points that settle a minimum, and its search for lower states, in the DFT code, 5 runs (65 atoms): 111 to 549 s each on 16 vCPUs (AMD EPYC, Intel Xeon).", "r²SCAN+rVV10 points that settle a saddle, and its search for lower states, in the DFT code, 5 runs (65 atoms): 152 to 354 s each on 16 vCPUs (AMD EPYC, Intel Xeon).", "r²SCAN+rVV10 single point of a clean slab, with the search for lower states, in the DFT code (64 atoms): 158 s on 16 vCPUs (AMD EPYC).", "r²SCAN+rVV10 states of a free atom in the DFT code (1 atoms): 31 s on 8 vCPUs (AMD EPYC).", "r²SCAN+rVV10 single points for the adatom's vibrations in the DFT code, 2 runs (65 atoms): 125 to 137 s each on 16 vCPUs (AMD EPYC 9755).", "PBEsol relaxation of a bulk metal in the DFT code (1 atoms): 5 s on 8 vCPUs (AMD EPYC).", "PBEsol relaxation of a clean slab, 2 runs (64 atoms): 20 to 124 s each on 16 vCPUs (AMD EPYC, Intel Xeon).", "PBEsol single point of a clean slab, with the search for lower states, in the DFT code (64 atoms): 87 s on 16 vCPUs (AMD EPYC).", "PBEsol states of a free atom in the DFT code (1 atoms): 11 s on 8 vCPUs (AMD EPYC).", "PBEsol points that settle a minimum, and its search for lower states, in the DFT code, 3 runs (65 atoms): 80 to 99 s each on 16 vCPUs (AMD EPYC, Intel Xeon).", "PBEsol points that settle a saddle, and its search for lower states, in the DFT code, 3 runs (65 atoms): 150 to 317 s each on 16 vCPUs (Intel Xeon).", "RPBE relaxation of a bulk metal in the DFT code (1 atoms): 6 s on 8 vCPUs (AMD EPYC).", "RPBE relaxation of a clean slab, 2 runs (64 atoms): 28 to 67 s each on 16 vCPUs (AMD EPYC, Intel Xeon).", "RPBE single point of a clean slab, with the search for lower states, in the DFT code (64 atoms): 84 s on 16 vCPUs (AMD EPYC).", "RPBE states of a free atom in the DFT code (1 atoms): 11 s on 8 vCPUs (AMD EPYC).", "RPBE points that settle a minimum, and its search for lower states, in the DFT code, 3 runs (65 atoms): 105 to 180 s each on 16 vCPUs (Intel Xeon).", "RPBE points that settle a saddle, and its search for lower states, in the DFT code, 3 runs (65 atoms): 116 to 178 s each on 16 vCPUs (Intel Xeon).", "PBEsol points that settle a saddle, and its search for lower states, in the DFT code (65 atoms): 34 s on one H100.", "RPBE points that settle a saddle, and its search for lower states, in the DFT code (65 atoms): 41 s on one H100."]}